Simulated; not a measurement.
{"formula": "DyZn5", "space_group": "P6/mmm", "property": "orbital make-up of the electronic states", "method": {"name": "r²SCAN, with Löwdin's projections of the states", "program": "our DFT code", "known_error": "In our tests on 61 crystals, our DFT code and VASP agreed within 0.05 eV on a centre and 1 point on a share nine times in ten, but another choice of orbitals often changes a share by 10 to 60% of itself, and typically moves a centre by 0.1 eV, or by 0.3 for an early metal's d and 0.7 for a metal's p."}, "notes": ["Our DFT code projects the states on free atoms' orbitals, made orthogonal by Löwdin's method, and our own script averages over energy, so counts and shares are approximate.", "A shell's centre is the mean energy of the middle 80% of its filled states, over all its element's atoms, and its marks are the means around their 10% and 90% points. Its count includes its share of the bonds, so a formally empty shell has one too.", "In our tests against measurement (in arXiv:1505.05245 and arXiv:2007.11150), r²SCAN put the d states of Zn and Cd 1.6 to 3.2 eV too high.", "Energies are from the Fermi level, and states are counted down to −17 eV. A shell may have gaps between its marks, so its centre is a mean and needn't be a level. Weight in a distant band can pull a mark far out, and the centre too.", "Densities of states are of both spins, and are converged to about 5%, except beside narrow peaks and in dips. Those at the Fermi level are averaged over about 0.1 eV, so beside a steep edge they take in its tail.", "The d shell of Dy is wide enough to take in part of the neighbours' states, so its weight in the filled states and at the Fermi level can be too high.", "The remaining notes are on the crystal's structure and ground state.", "Dy is calculated as trivalent, with its 4f electrons held in the core, so their moment and levels are left out. Its PAW file is pslibrary's, regenerated with an added f projector that was set by agreement with VASP."], "caution": "Some of these results are doubtful; see the notes after them.", "values": {"filled_shells": {"Dy 5d": {"electrons_per_atom": 3.0, "centre_eV": -2.26, "lower_mark_eV": -7.0, "upper_mark_eV": -0.4}, "Zn 3d": {"electrons_per_atom": 10.0, "centre_eV": -7.77, "lower_mark_eV": -8.5, "upper_mark_eV": -7.2}}, "states_at_the_fermi_level_per_eV_per_atom": 0.29, "mean_states_per_eV_per_atom_in_ranges_from_the_fermi_level": {"−1.5 to 0 eV": 0.38, "−0.3 to 0 eV": 0.29, "0 to 0.3 eV": 0.29, "0 to 1.5 eV": 0.3}, "shares_at_the_fermi_level_percent": {"Dy 5d": 47, "Zn 3d": 2, "the rest": 51}, "states_at_the_fermi_level_per_eV_per_atom_of_its_element": {"Dy 5d": 0.82, "Zn 3d": 0.007}}, "structure": {"cell": {"a": 5.257, "c": 4.123}, "sites": [["Dy", "1a", 0, 0, 0], ["Zn", "2c", "1/3", "2/3", 0], ["Zn", "3g", 0.5, 0, 0.5]], "relaxed_in": "r²SCAN", "starting_structure": "a calculated one from the Materials Project"}, "ground_state": {"method": "r²SCAN", "program": "our DFT code", "energy_above_hull_meV_per_atom": 0, "magnetic_order_without_4f_moments": "none"}, "notes_on_the_results": {"notes": ["Within 1.5 eV of the Fermi level the density of states, per eV and atom and averaged over about 0.1 eV, is highest (0.50) at −1.00 eV. Within 1.5 eV of the Fermi level it is lowest (0.23) at +0.80 eV.", "The rest of the states lies in shells that aren't named, such as most elements' outer s, or in no orbital, as between the atoms. At the Fermi level it is so large that the named shells are a poor description. Most metals' empty p shells aren't projected on, so their neighbours' counts and shares take in part of that weight.", "The remaining notes are on the crystal's structure and ground state.", "Learned potentials relaxed some other structures of this formula and put them higher, and DFT didn't calculate them, so one may still be lower."]}, "run_times": {"this_property": ["Our DFT code, r²SCAN single point with density of states (6 atoms, 576 k-points, 3,600-point k-mesh for the density of states): 22 s on 4 vCPUs (AMD EPYC)."]}}